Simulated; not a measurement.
{"formula": "Nb2Ni5Te6", "space_group": "P-1", "property": "Bader charges", "method": {"name": "r²SCAN, with Bader's analysis of the density", "program": "our DFT code", "known_error": "In our tests on over 100 crystals, our DFT code's and VASP's mean charges of an element differed by 0.01 e in the median, and by about 0.3 e at most, in perchlorates, where our DFT code's match a calculation with all the electrons."}, "notes": ["Sites are numbered by element in the order of the structure's list, and are given only where an element's atoms differ by 0.05 e or more.", "A Bader charge is not an oxidation state: in a salt it's usually smaller, and in an alloy it also counts how the atoms share the space.", "Our own script averages the atoms' charges, and gives any maximum of the density on a bond between two like atoms of a non-metal or metalloid to those atoms.", "Electrons between the atoms, as in an electride, count as an atom's unless the density has a maximum there.", "The values leave out spin–orbit coupling."], "caution": "The crystal's structure or ground state is in some doubt; see the notes after the results.", "values": {"mean_charges_e": {"Ni": -0.11, "Nb": 1.27, "Te": -0.33}, "charges_of_unlike_sites_e": {"Ni1": -0.22, "Ni2": -0.07, "Ni3": 0.0, "Ni4": -0.06, "Ni5": -0.22, "Te1": -0.26, "Te2": -0.35, "Te3": -0.36, "Te4": -0.35, "Te5": -0.37, "Te6": -0.28}, "mean_basin_volumes_Å3": {"Ni": 12.7, "Nb": 14.4, "Te": 32.9}}, "structure": {"cell": {"a": 7.503, "b": 8.727, "c": 10.627, "alpha": 69.1, "beta": 89.81, "gamma": 64.72}, "sites": [["Ni", "2i", 0.0728, 0.1012, 0.4318], ["Ni", "2i", 0.1285, -0.0013, 0.0906], ["Ni", "2i", 0.229, 0.7901, -0.0353], ["Ni", "2i", 0.3703, 1.0076, 0.9075], ["Ni", "2i", 0.4221, 0.8986, 0.5665], ["Nb", "2i", 0.1139, 0.0199, 0.7029], ["Nb", "2i", 0.384, 0.9841, 0.3018], ["Te", "2i", 0.0052, 0.2476, 0.8402], ["Te", "2i", 0.0018, 0.7318, 0.827], ["Te", "2i", 0.2442, 0.2618, 0.5027], ["Te", "2i", 0.254, 0.7363, 0.4951], ["Te", "2i", 0.4879, 0.2687, 0.1735], ["Te", "2i", 0.5043, 0.2367, 0.8405]], "relaxed_in": "r²SCAN", "starting_structure": "a calculated one from the Materials Project"}, "ground_state": {"method": "r²SCAN", "program": "our DFT code", "energy_above_hull_meV_per_atom": 28, "magnetic_order": "none"}, "notes_on_the_results": {"notes": ["The remaining notes are on the crystal's structure and ground state.", "The crystal's relaxation moved far from the starting structure."]}, "run_times": {"this_property": ["Our DFT code, r²SCAN single point with Bader charges (26 atoms, 180 k-points): 3.6 min on 16 vCPUs (Intel Xeon)."]}}